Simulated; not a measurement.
{"formula": "Cs3KTe2O8", "space_group": "P-3m1", "property": "band gap under pressure", "method": {"name": "r²SCAN, from cells of slightly less and more volume with the shape and atoms relaxed, at 0 K", "program": "dft", "known_error": "In our tests of r²SCAN on nine mostly stiff crystals without moments, the gap's dE/d ln V was on average 1.0 eV from the measured one and its dE/dP 7 meV per GPa, though a soft crystal's error per GPa can be many times that."}, "notes": ["The slopes leave out spin–orbit coupling, which can change them.", "The remaining notes are on the crystal's structure and ground state.", "The gap in r²SCAN is typically 20 to 30% too narrow, by our tests."], "values": {"gap_slope_with_pressure_meV_per_GPa": 52.6, "gap_slope_with_log_volume_eV": -1.2, "least_direct_gap_slope_with_log_volume_eV": -1.25, "hydrostatic_bulk_modulus_GPa": 22.8}, "structure": {"cell": {"a": 6.557, "c": 8.414}, "sites": [["Cs", "1a", 0, 0, 0], ["Cs", "2d", "1/3", "2/3", 0.337], ["K", "1b", 0, 0, 0.5], ["Te", "2d", "1/3", "2/3", 0.7835], ["O", "2d", "1/3", "2/3", 0.9989], ["O", "6i", 0.1838, 0.8162, 0.7034]], "relaxed_in": "r²SCAN", "starting_structure": "a calculated one from the Alexandria database"}, "ground_state": {"method": "r²SCAN", "program": "dft", "energy_above_hull_meV_per_atom": 0, "band_gap_eV": 3.72, "band_gap_with_spin_orbit_eV": 3.72, "magnetic_order": "none"}, "notes_on_the_results": {"notes": ["With 2% less and more volume (steps of 0.02 in ln V), and the shape and atoms relaxed, the pressure changes by +0.48 and −0.43 GPa, which is a bulk modulus of 22.8 GPa. Each 1% of volume changes a by 0.37% and c by 0.26%.", "The r²SCAN gap changes by +24 meV when squeezed and by −24 meV when stretched, so dE/d ln V is −1.20 eV and dE/dP is 52.6 meV per GPa.", "The least direct gap changes by +25 meV when squeezed and by −25 meV when stretched, so its dE/d ln V is −1.25 eV and its dE/dP is 54.8 meV per GPa."]}, "run_times": {"this_property": ["r²SCAN relaxation in a fixed cell, 5 runs (14 atoms, 144 k-points): from 11 s (3 steps) to 34 s (4 steps) on 16 vCPUs (Intel Xeon), summing to 91 s.", "r²SCAN single point with band energies, 3 runs (14 atoms, 36 k-points, bands at 15 k-points): 11 s each on 4 vCPUs (Intel Xeon), summing to 33 s.", "Together these used 26 vCPU-minutes."]}}